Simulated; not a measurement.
{"formula": "Y6ZnIn2", "space_group": "P-62m", "property": "Bader charges", "method": {"name": "r²SCAN, with Bader's analysis of the density", "program": "our DFT code", "known_error": "In our tests on over 100 crystals, our DFT code's and VASP's mean charges of an element differed by 0.01 e in the median, and by about 0.3 e at most, in perchlorates, where our DFT code's match a calculation with all the electrons."}, "notes": ["Sites are numbered by element in the order of the structure's list, and are given only where an element's atoms differ by 0.05 e or more.", "A Bader charge is not an oxidation state: in a salt it's usually smaller, and in an alloy it also counts how the atoms share the space.", "Our own script averages the atoms' charges, and gives any maximum of the density on a bond between two like atoms of a non-metal or metalloid to those atoms.", "Electrons between the atoms, as in an electride, count as an atom's unless the density has a maximum there.", "The remaining notes are on the crystal's structure and ground state.", "r²SCAN can give a metal moments that are too large, or that the real one lacks, and can choose the wrong order."], "values": {"mean_charges_e": {"Y": 1.2, "Zn": -2.6, "In": -2.3}, "charges_of_unlike_sites_e": {"Y1": 1.26, "Y2": 1.15}, "mean_basin_volumes_Å3": {"Y": 21.9, "Zn": 37.4, "In": 44.1}}, "structure": {"cell": {"a": 8.682, "c": 3.936}, "sites": [["Y", "3f", 0.4017, 0, 0], ["Y", "3g", 0.7483, 0, 0.5], ["Zn", "1a", 0, 0, 0], ["In", "2d", "1/3", "2/3", 0.5]], "relaxed_in": "r²SCAN", "starting_structure": "a calculated one from the Alexandria database"}, "ground_state": {"method": "r²SCAN", "program": "our DFT code", "energy_above_hull_meV_per_atom": 0, "magnetic_order": "ferromagnetic"}, "run_times": {"this_property": ["Our DFT code, r²SCAN single point with Bader charges (9 atoms, 468 k-points, spin-polarised): 2.1 min on 4 vCPUs (AMD EPYC)."]}}